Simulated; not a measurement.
{"material": "amorphous SiO₂/largely crystalline HfO₂ with an oxide layer of 75% P and 25% Po", "family": "dipole layers between amorphous silica and largely crystalline hafnia", "design": {"dopant": "P", "codopant": "Po", "share": 25}, "added_cations_1e14_per_cm2": {"P": 5.44, "Po": 1.81}, "method": "Learned potentials made this structure. NEP89 quenched the two films, and PET-MAD relaxed them, and then, with every mass set to 25 u, melted the middle of the stack at 5000 K, held it at 3200 K for 4.5 ps, cooled it to 1400 K in 9 ps and then to 100 K, and relaxed it. r²SCAN at 500 eV (PAW, Γ point, dipole correction) then relaxed it for up to 12 steps, towards 0.12 eV/Å. Atoms tagged 0 stayed where the potentials put them, and those tagged 2 moved as one body. The undoped stacks' and crystalline oxides' values were calculated beforehand in the DFT code, with the same PAW files. A threshold shift is the vacuum step of a blank, which is the same stack with a layer of HfO₂, less this stack's. In trials with P alone, no chain of bonds joined the silica to the hafnia in 3 of 16 cells. The shift of such a cell is that of two separate faces with the oxide between them, and not of a bonded gate stack.", "check_against_measurements": "This method missed its check: for six elements, differences between mean shifts were 0.32 V off, where 0.25 was allowed and predicting no change gives 0.44. That supports a large change's direction, and not its size. The other quantities are unchecked. No measured shift was compared for P. No measured shift was compared for Po.", "limits": "There is no silicon channel, gate metal or fixed charge, and the layer was put at the interface by hand. The potentials have no explicit long-range electrostatics. PET-MAD's energies favour large dipoles more than r²SCAN's do, so it probably exaggerates differences between layers. The slab's free faces can set its gap. The melt's height is fixed by an assumed volume for each oxide, which the added thickness mostly repeats.", "note": "This is one small glass. Its step scatters from glass to glass by 0.6 to 1.2 V, depending on the layer, so only the mean of many is a prediction. A state's shares are as the DFT code divides it among the atoms, and another division would give other shares.", "zero_of_the_shifts": "The blank only adds HfO₂ to HfO₂, which should shift nothing, yet its vacuum step lies 0.26 ± 0.05 V from that of the stack with no layer, for an unknown cause. So the zero of these shifts is unsure by about that much, and those from the blank were mostly more negative than the measured ones.", "threshold_shift_of_all_cells_V": {"mean": -1.216, "standard_error": 0.086, "cells": 121, "mean_from_the_stack_with_no_layer": -0.967}, "r2SCAN": {"vacuum_step_hafnia_less_silica_eV": -0.286, "slab_gap_eV": 2.706, "highest_filled_state_shares": {"Si": 0.0, "O": 0.95, "Hf": 0.01, "P": 0.04, "Po": 0.0}, "lowest_empty_state_shares": {"Si": 0.0, "O": 0.46, "Hf": 0.02, "P": 0.03, "Po": 0.5}, "threshold_shift_V": -1.315, "largest_force_left_eV_per_angstrom": 0.067, "dopants": {"P": {"effective_coordination_number": 3.92, "oxygen_bond_angstrom": 1.537, "share_of_its_oxygens_on_Si": 0.12, "share_of_its_oxygens_on_Hf": 0.71}, "Po": {"effective_coordination_number": 3.49, "oxygen_bond_angstrom": 2.063, "share_of_its_oxygens_on_Si": 0.0, "share_of_its_oxygens_on_Hf": 0.57}}, "Si_O_Si_bridges": 46, "oxygens_on_one_Si": 4, "O_O_bonds": 0}, "structure_from_the_learned_potentials": {"cell_angstrom": [10.5, 10.5, 30.0], "elements": "Si Si Si Si O Si O O O O O O O O Si O Si O O O O Si Si O Si O Si Si O Si O Si O O Si O O Si Si O Si O O O Si O Si O O O O O O O O Si O O O Si O O O O O O Si O O O Si O O O O Hf Hf Hf O O Hf O Hf O Hf O O Hf O O Hf Hf O O Hf Hf O O Hf Hf O O O O Hf O O Hf O Hf O O Hf O O O O O O O Hf O O O O Hf Hf O O O O O Hf Hf O O O O O O O O Hf Hf P O O Po Po O O O O O P O P P O O O P O O O O O O P O O", "tags": "101101010100101010011001100100000010100100011100110111110010110101011110122222222111122111122121111111221112212121212212111211212211122212122222111111111111111111111111111", "positions_angstrom": [[5.763, 1.038, 10.647], [0.029, 0.477, 6.149], [3.166, 10.476, 11.505], [1.25, 1.148, 9.707], [0.359, 4.674, 5.51], [9.52, 2.62, 10.84], [9.82, 3.483, 7.532], [9.342, 1.178, 11.578], [0.684, 6.24, 7.719], [6.979, 0.495, 11.545], [0.181, 1.954, 5.497], [3.672, 9.9, 7.801], [10.126, 7.599, 9.974], [10.15, 7.222, 5.52], [4.763, 3.738, 9.476], [7.643, 7.976, 5.598], [10.3, 6.211, 9.078], [6.54, 6.491, 7.397], [8.519, 3.264, 5.229], [5.52, 0.047, 9.413], [0.791, 8.657, 12.244], [5.299, 6.483, 8.408], [2.772, 0.63, 7.199], [6.836, 9.951, 16.424], [8.429, 10.372, 11.218], [7.267, 3.893, 7.451], [9.726, 9.904, 8.67], [3.29, 3.964, 12.144], [4.418, 3.445, 7.9], [9.18, 8.419, 6.025], [9.658, 9.838, 5.349], [4.358, 3.107, 6.33], [4.987, 6.878, 5.318], [2.139, 1.494, 8.428], [0.357, 4.981, 11.715], [1.559, 10.446, 6.357], [1.66, 8.531, 14.844], [0.732, 6.16, 6.089], [6.57, 6.749, 5.808], [5.163, 7.965, 9.023], [3.713, 6.039, 5.98], [9.44, 8.628, 7.644], [3.912, 6.239, 7.584], [5.747, 2.556, 10.098], [4.437, 9.38, 9.124], [3.515, 3.681, 10.526], [8.556, 4.02, 8.406], [9.779, 0.637, 7.593], [4.578, 0.76, 11.777], [10.125, 6.361, 12.281], [2.232, 6.563, 5.588], [0.306, 2.409, 9.899], [5.43, 5.241, 9.469], [8.84, 8.938, 11.882], [8.397, 3.153, 9.779], [10.049, 7.861, 11.597], [7.074, 5.351, 5.158], [8.817, 5.601, 8.729], [9.776, 3.78, 11.938], [9.993, 3.36, 5.92], [0.576, 5.237, 10.123], [2.1, 1.07, 11.067], [3.708, 4.437, 5.632], [0.577, 10.156, 9.532], [3.584, 1.677, 6.241], [1.754, 4.492, 12.346], [7.146, 3.866, 5.826], [3.774, 2.784, 13.137], [3.372, 9.362, 10.369], [8.455, 10.1, 9.621], [2.013, 8.561, 13.272], [5.812, 2.971, 5.596], [2.654, 9.336, 19.735], [0.746, 6.674, 24.789], [7.75, 6.674, 24.782], [4.249, 0.055, 23.312], [5.998, 2.72, 24.412], [7.749, 0.057, 23.313], [5.999, 4.19, 23.019], [9.501, 6.719, 22.826], [9.498, 2.719, 24.419], [7.859, 0.206, 21.171], [4.613, 1.156, 14.07], [4.295, 5.395, 21.165], [9.598, 10.067, 20.365], [6.0, 6.718, 22.826], [9.499, 4.191, 23.028], [3.379, 8.006, 18.316], [5.278, 7.858, 19.164], [5.411, 2.694, 19.802], [6.162, 3.541, 18.215], [7.749, 5.305, 23.309], [7.745, 3.867, 24.839], [2.108, 2.888, 20.476], [0.749, 5.307, 23.315], [7.095, 8.844, 18.501], [2.51, 6.867, 19.759], [1.478, 7.984, 17.282], [2.548, 4.78, 20.306], [2.352, 0.99, 20.272], [6.436, 1.82, 17.117], [0.372, 0.756, 19.246], [2.495, 1.471, 22.829], [2.498, 9.443, 23.028], [10.164, 0.735, 17.349], [0.944, 10.253, 21.322], [7.354, 7.57, 14.468], [0.747, 0.057, 23.315], [6.0, 1.467, 22.829], [5.963, 1.051, 20.632], [2.495, 6.722, 22.831], [8.863, 9.95, 18.498], [4.249, 5.306, 23.31], [7.656, 7.32, 17.151], [4.25, 6.672, 24.785], [4.798, 4.164, 16.837], [9.498, 9.442, 23.023], [4.25, 3.865, 24.837], [6.236, 5.327, 18.999], [6.0, 9.44, 23.022], [6.027, 6.424, 20.499], [9.636, 5.024, 18.94], [7.744, 5.439, 21.232], [0.748, 1.425, 24.79], [8.612, 1.16, 16.043], [9.395, 6.284, 20.552], [2.498, 2.719, 24.415], [8.083, 3.002, 19.108], [7.747, 9.116, 24.84], [0.746, 9.117, 24.84], [0.761, 5.54, 21.17], [2.503, 4.731, 15.857], [1.811, 8.173, 21.072], [2.497, 7.97, 24.416], [4.249, 9.114, 24.839], [0.749, 3.867, 24.842], [8.08, 4.332, 17.083], [7.749, 1.424, 24.788], [4.165, 0.394, 21.201], [4.248, 1.423, 24.784], [2.499, 4.192, 23.026], [9.498, 1.47, 22.832], [5.999, 7.968, 24.412], [9.498, 7.968, 24.412], [3.468, 4.966, 16.941], [4.739, 6.683, 14.289], [10.404, 8.123, 20.441], [5.612, 8.253, 15.384], [8.418, 6.269, 15.677], [6.099, 10.372, 19.114], [7.832, 7.726, 20.039], [3.77, 1.289, 15.841], [3.896, 6.49, 17.087], [3.231, 1.246, 18.379], [4.376, 6.753, 12.782], [5.035, 9.669, 14.13], [3.055, 0.584, 17.023], [7.106, 0.96, 16.087], [10.109, 2.86, 17.618], [3.651, 9.651, 17.054], [2.918, 4.606, 18.38], [0.666, 8.272, 16.055], [4.263, 5.261, 12.389], [1.569, 0.615, 16.651], [5.232, 7.565, 11.923], [10.384, 7.0, 15.576], [2.788, 9.979, 12.997], [6.483, 1.361, 14.708], [9.044, 3.778, 18.207], [2.86, 7.269, 12.809], [10.197, 9.416, 16.189]]}, "structure_after_r2SCAN": {"cell_angstrom": [10.5, 10.5, 30.0], "elements": "Si Si Si Si O Si O O O O O O O O Si O Si O O O O Si Si O Si O Si Si O Si O Si O O Si O O Si Si O Si O O O Si O Si O O O O O O O O Si O O O Si O O O O O O Si O O O Si O O O O Hf Hf Hf O O Hf O Hf O Hf O O Hf O O Hf Hf O O Hf Hf O O Hf Hf O O O O Hf O O Hf O Hf O O Hf O O O O O O O Hf O O O O Hf Hf O O O O O Hf Hf O O O O O O O O Hf Hf P O O Po Po O O O O O P O P P O O O P O O O O O O P O O", "tags": "101101010100101010011001100100000010100100011100110111110010110101011110122222222111122111122121111111221112212121212212111211212211122212122222111111111111111111111111111", "positions_angstrom": [[5.744, 1.08, 10.633], [0.029, 0.477, 6.149], [3.175, 10.552, 11.536], [1.248, 1.153, 9.712], [0.359, 4.674, 5.51], [9.537, 2.639, 10.842], [9.82, 3.483, 7.532], [9.33, 1.198, 11.575], [0.684, 6.24, 7.719], [6.964, 0.541, 11.53], [0.181, 1.954, 5.497], [3.672, 9.9, 7.801], [10.127, 7.62, 9.966], [10.15, 7.222, 5.52], [4.776, 3.784, 9.46], [7.643, 7.976, 5.598], [10.293, 6.224, 9.076], [6.54, 6.491, 7.397], [8.519, 3.264, 5.229], [5.513, 0.067, 9.417], [0.769, 8.648, 12.275], [5.299, 6.483, 8.408], [2.772, 0.63, 7.199], [6.953, 10.496, 16.418], [8.41, 10.403, 11.206], [7.267, 3.893, 7.451], [9.726, 9.904, 8.67], [3.356, 4.244, 12.108], [4.418, 3.445, 7.9], [9.18, 8.419, 6.025], [9.658, 9.838, 5.349], [4.358, 3.107, 6.33], [4.987, 6.878, 5.318], [2.139, 1.494, 8.428], [0.362, 5.034, 11.718], [1.559, 10.446, 6.357], [1.596, 8.754, 14.889], [0.732, 6.16, 6.089], [6.57, 6.749, 5.808], [5.132, 7.97, 9.019], [3.713, 6.039, 5.98], [9.44, 8.628, 7.644], [3.912, 6.239, 7.584], [5.733, 2.596, 10.084], [4.426, 9.397, 9.142], [3.535, 3.874, 10.509], [8.556, 4.02, 8.406], [9.779, 0.637, 7.593], [4.553, 0.904, 11.763], [10.069, 6.385, 12.272], [2.232, 6.563, 5.588], [0.287, 2.407, 9.867], [5.494, 5.255, 9.452], [8.822, 8.966, 11.856], [8.4, 3.182, 9.798], [10.029, 7.886, 11.59], [7.074, 5.351, 5.158], [8.817, 5.601, 8.729], [9.855, 3.777, 11.947], [9.993, 3.36, 5.92], [0.565, 5.256, 10.122], [2.082, 1.124, 11.08], [3.708, 4.437, 5.632], [0.572, 10.161, 9.538], [3.584, 1.677, 6.241], [1.803, 4.689, 12.348], [7.146, 3.866, 5.826], [3.891, 3.081, 13.073], [3.354, 9.457, 10.37], [8.448, 10.129, 9.608], [1.972, 8.67, 13.332], [5.812, 2.971, 5.596], [2.923, 9.946, 19.738], [1.011, 7.34, 24.772], [8.014, 7.339, 24.765], [4.514, 0.72, 23.294], [6.263, 3.385, 24.395], [8.013, 0.722, 23.296], [6.263, 4.856, 23.002], [9.765, 7.384, 22.809], [9.762, 3.385, 24.401], [8.111, 0.845, 21.154], [4.826, 1.585, 14.045], [4.563, 6.029, 21.15], [9.847, 10.695, 20.371], [6.264, 7.383, 22.809], [9.764, 4.856, 23.01], [3.61, 8.58, 18.341], [5.497, 8.459, 19.168], [5.606, 3.295, 19.756], [6.386, 4.142, 18.193], [8.014, 5.97, 23.292], [8.009, 4.533, 24.822], [2.332, 3.521, 20.37], [1.014, 5.972, 23.297], [7.291, 9.464, 18.478], [2.73, 7.483, 19.779], [1.653, 8.471, 17.38], [2.83, 5.407, 20.292], [2.617, 1.619, 20.241], [6.648, 2.416, 17.058], [0.62, 1.329, 19.197], [2.76, 2.136, 22.812], [2.762, 10.108, 23.011], [10.364, 1.286, 17.344], [1.209, 10.904, 21.299], [7.517, 8.176, 14.437], [1.011, 0.723, 23.297], [6.265, 2.133, 22.812], [6.218, 1.688, 20.627], [2.759, 7.387, 22.814], [9.053, 10.581, 18.517], [4.513, 5.971, 23.293], [7.595, 7.854, 17.094], [4.515, 7.337, 24.767], [5.15, 4.856, 16.723], [9.762, 10.107, 23.006], [4.514, 4.53, 24.82], [6.479, 5.911, 18.999], [6.264, 10.105, 23.005], [6.307, 7.034, 20.488], [9.889, 5.601, 18.938], [8.022, 6.078, 21.216], [1.013, 2.09, 24.772], [8.798, 1.656, 16.02], [9.673, 6.91, 20.541], [2.763, 3.384, 24.397], [8.295, 3.605, 19.102], [8.012, 9.781, 24.822], [1.01, 9.782, 24.823], [1.019, 6.166, 21.155], [2.778, 5.344, 15.88], [2.058, 8.824, 21.084], [2.762, 8.635, 24.399], [4.514, 9.78, 24.821], [1.013, 4.533, 24.825], [8.341, 4.931, 17.076], [8.013, 2.09, 24.771], [4.418, 1.047, 21.176], [4.512, 2.088, 24.766], [2.763, 4.857, 23.008], [9.762, 2.136, 22.815], [6.264, 8.633, 24.395], [9.762, 8.634, 24.395], [3.798, 5.612, 16.901], [5.003, 7.027, 14.247], [10.661, 8.762, 20.424], [5.76, 8.713, 15.31], [8.442, 6.769, 15.701], [6.318, 10.986, 19.12], [8.085, 8.325, 19.972], [3.976, 1.796, 15.791], [4.189, 7.159, 16.992], [3.424, 1.815, 18.307], [4.418, 7.027, 12.816], [5.14, 10.128, 14.069], [3.232, 1.118, 16.973], [7.289, 1.487, 16.067], [10.312, 3.411, 17.616], [3.807, 10.181, 17.022], [3.358, 5.27, 18.383], [0.738, 8.669, 16.212], [4.334, 5.535, 12.373], [1.75, 1.142, 16.586], [5.104, 7.901, 11.863], [10.385, 7.367, 15.985], [2.761, 10.041, 12.996], [6.687, 1.844, 14.657], [9.288, 4.364, 18.219], [2.878, 7.381, 13.016], [10.335, 9.866, 16.294]]}, "run_times": ["melt and quench of 2 cells with the learned potential PET-MAD, 64 runs (171 atoms): 2,550 to 6,141 s each on 4 vCPUs (AMD EPYC, Intel Xeon).", "r²SCAN relaxation, 126 runs (171 atoms): 370 to 3,231 s each on 16 vCPUs (AMD EPYC, Intel Xeon).", "HSE06 single point, 4 runs (171 atoms): 713 to 1,000 s each on 16 vCPUs (AMD EPYC)."]}